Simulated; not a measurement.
{"formula": "V5Si3", "space_group": "P6_3/mcm", "property": "orbital make-up of the electronic states", "method": {"name": "r²SCAN, with Löwdin's projections of the states", "program": "our DFT code", "known_error": "In our tests on 61 crystals, our DFT code and VASP agreed within 0.05 eV on a centre and 1 point on a share nine times in ten, but another choice of orbitals often changes a share by 10 to 60% of itself, and typically moves a centre by 0.1 eV, or by 0.3 for an early metal's d and 0.7 for a metal's p."}, "notes": ["Our DFT code projects the states on free atoms' orbitals, made orthogonal by Löwdin's method, and our own script averages over energy, so counts and shares are approximate.", "A shell's centre is the mean energy of the middle 80% of its filled states, over all its element's atoms, and its marks are the means around their 10% and 90% points. Its count includes its share of the bonds, so a formally empty shell has one too.", "Energies are from the Fermi level, and states are counted down to −17 eV. A shell may have gaps between its marks, so its centre is a mean and needn't be a level. Weight in a distant band can pull a mark far out, and the centre too.", "Densities of states are of both spins, and are converged to about 5%, except beside narrow peaks and in dips. Those at the Fermi level are averaged over about 0.1 eV, so beside a steep edge they take in its tail.", "The rest of the states lies in shells that aren't named, such as most elements' outer s, or in no orbital, as between the atoms. Most metals' empty p shells aren't projected on, so their neighbours' counts and shares take in part of that weight.", "The remaining notes are on the crystal's structure and ground state.", "A real form can lie above another if it is made at high pressure or temperature. DFT can also misrank two forms, as r²SCAN puts rutile above anatase, and hcp Co above bcc.", "r²SCAN can give a metal moments that are too large, or that the real one lacks, and can choose the wrong order."], "caution": "The crystal's structure or ground state is in some doubt; see the notes after the results.", "structure": {"cell": {"a": 7.105, "c": 4.802}, "sites": [["V", "4d", "1/3", "2/3", 0], ["V", "6g", 0.2463, 0, 0.25], ["Si", "6g", 0.6047, 0, 0.25]], "relaxed_in": "r²SCAN", "starting_structure": "a calculated one from the Materials Project"}, "values": {"filled_shells": {"V 3d": {"electrons_per_atom": 4.0, "centre_eV": -1.96, "lower_mark_eV": -4.9, "upper_mark_eV": -0.4}, "Si 3p": {"electrons_per_atom": 3.1, "centre_eV": -3.79, "lower_mark_eV": -6.7, "upper_mark_eV": -1.9}}, "states_at_the_fermi_level_per_eV_per_atom": 0.56, "mean_states_per_eV_per_atom_in_ranges_from_the_fermi_level": {"−1.5 to 0 eV": 0.72, "−0.3 to 0 eV": 0.61, "0 to 0.3 eV": 0.64, "0 to 1.5 eV": 0.98}, "shares_at_the_fermi_level_percent": {"V 3d": 91, "Si 3p": 3, "the rest": 6}, "states_at_the_fermi_level_per_eV_per_atom_of_its_element": {"V 3d": 0.81, "Si 3p": 0.047}}, "ground_state": {"method": "r²SCAN", "program": "our DFT code", "energy_above_hull_meV_per_atom": 45, "magnetic_order": "ferrimagnetic", "kind_of_order_is_decided_in_this_method": false}, "notes_on_the_results": {"notes": ["Within 1.5 eV of the Fermi level the density of states, per eV and atom and averaged over about 0.1 eV, is highest (1.19) at +1.10 eV. Within 1.5 eV of the Fermi level it is lowest (0.56) at −0.95 eV.", "The remaining notes are on the crystal's structure and ground state.", "The crystal lies 45 meV per atom above another structure of this formula, a measured one (COD 1539602) in space group I4/mcm.", "The magnetic order is undecided, since the lowest states are too close to rank with confidence."]}, "run_times": {"this_property": ["Our DFT code, r²SCAN single point with density of states (16 atoms, 288 k-points, 1,694-point k-mesh for the density of states, spin-polarised): 41 s on 16 vCPUs (AMD EPYC)."]}}